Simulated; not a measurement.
{"property": "capture of carriers at a defect's level", "host": "monoclinic ZrO₂", "formula": "ZrO2", "space_group": "P2_1/c", "defect": "C on a site of O", "symbol": "C_O", "level": "(+2/+1)", "lies_on": "site 2 of O's 2 kinds (3 Zr at a mean 2.09 Å in the crystal)", "method": "Every value is calculated by DFT, and not measured, in our plane-wave PAW DFT code. Each is under its method's name: the screened hybrid HSE06; DD-r²SCAN, which is r²SCAN with a share of 1/ε∞ = 0.206 of unscreened exact exchange; the middle-range hybrid HISS; or plain r²SCAN, whose gap is too narrow. The cell has 144 sites, on r²SCAN's lattice, with one mean-value k-point and smooth cutoffs centred on 510 eV (HSE06 and HISS) and 540 eV (DD-r²SCAN and r²SCAN). Each charge's start came from a search of many sites, shapes and spins in r²SCAN and HSE06, on an earlier build. HSE06 relaxed those starts. To find two states that a downhill path joins, one charge's structure is then given the other charge and relaxed. Each method relaxed both states at those spins, and followed each along the line through the minima, with closed shells kept unpolarised. Lower electronic states were searched for at both minima's structures, and not at the other points. The points take a looser SCF tolerance than the default, which moved a test's energy by under 0.2 meV. Where the carrier leaves its orbital on the defect, the difference of the two curves is extended as a straight line. Levels have Kumagai and Oba's correction (Phys. Rev. B 89, 195205), and count from that method's own band edges. The ions beyond the cell are added, as a second vibration that a point charge displaces, to the relaxation energies, Huang–Rhys factors, light, barriers and cross-sections. Cross-sections follow Alkauskas, Yan and Van de Walle (Phys. Rev. B 90, 075202), on each method's anharmonic curves. All take HSE06's electron–phonon coupling with the bands within 26 meV of the edge, uncorrected for the cell's charge, and a point charge's Sommerfeld factor at HSE06's harmonic mean mass. That analysis is by our own code. There is no spin–orbit coupling, dispersion term, vibrational entropy or narrowing of the gap by vibrations.", "lab_check": {"result": "This kind missed most of the marks that were set before it was compared with measurements. Only its levels passed. The figures are HSE06's, mostly for Si, Ge and GaN, and no gate oxide or silicon nitride was checked.", "levels": "Passed in HSE06 and DD-r²SCAN, and missed in the other two. 55 of 57 were found, and missed by 0.13 eV on average (10% of the gap), and by up to 0.67. DD-r²SCAN's missed by 0.13, HISS's by 0.18 and r²SCAN's by 0.28. Differences within a host missed by 0.14 eV, which is 90% of their mean size, though those over 0.2 eV had the right sign in 93% of pairs. The only three in oxides (Ga₂O₃ and ZnO) were all about 0.4 eV too shallow (34 to 71% of their depth). HSE06's gaps of GaN and AlN are 8% too narrow, and the other hybrids' 5 to 16% too wide. Oxides' gaps may be further off.", "relaxation_energies": "Missed. 20 were too large by 0.17 eV on average (53% of the measured mean), as an offset and not a factor, and the other hybrids' were larger still. In GaN about 0.07 eV of that comes from how the measured ones are defined. Changes within a host were good to 28%, and those over 0.1 eV had the right sign in 96% of pairs. Ten phonon energies were 37% too low, largely as they leave out the ions beyond the cell.", "light": "Missed. All 16 energies were too low, by 0.45 eV on average (17%; DD-r²SCAN's missed by 12% and HISS's by 11%) and by up to 1.3 in ZnO, though changes over 0.2 eV within a host all had the right sign. Ten widths in GaN were within 11% on average, but their order was unreliable.", "cross_sections": "Missed badly. 30 of 44 got a value. The 16 that release under three times their relaxation energy were off by a median factor of 10, and by up to 10⁵. The other 14 were off by a median factor of about 6,000, and by up to 10¹⁰ or more, nearly all too low, as were all 7 at attractive centres.", "barriers": "Missed. The cross-sections' own had a value for only 11, which missed by 0.02 eV on average, or as much as their size. Of the 16 classical barriers on the curves, 8 were under 0.1 eV, and the rest were 0.12 to 2.3 eV. So a high barrier or a small cross-section here doesn't show that the real capture is slow."}, "known_error": "A random sample, of 69 levels of 25 defects, was repeated in HSE06 in a cell about twice as large, at one k-point. In gaps over 2 eV the levels moved by 0.3% of the gap on average, the relaxation energies by 1.5% of their mean and the barriers by 5% of theirs. In narrower gaps those were 1.3%, 7% and 27%, the last mostly in a few cases. Cross-sections typically moved under twofold, but at worst by over 10⁵ (in Ge). By the later, fuller set of those repeats, about one in nine distances between the minima, and one in seven Huang–Rhys factors, moved by 10% or more. Searching 26 crossings in all coordinates changed their barriers by about 20% of their mean, and lowered 5 by over 0.1 eV. In a small cell, VASP's HSE06 repeated 172 sums of the two relaxation energies to 0.3% of their mean in the wider gaps, and to 0.5% in the narrower. In one more it ended in another electronic state, and was 55% higher. A barrier that rests on an extended curve is rough. Searching 61 defects again, with three times the random moves, found a lower state at 7 of their 183 stable charges (4%).", "definitions": "Q is the mass-weighted distance along the straight line from the higher charge's minimum (x = 0) to the lower's (x = 1). A charge's relaxation energy is its energy at the other's structure above its own minimum. Its phonon energy is from the cell's curvature along Q about that minimum, and its Huang–Rhys factor counts the phonons in its relaxation. A barrier on the curves is the least classical energy at which the two states meet, with the carrier at its band's edge. Tunnelling or a crossing off the line can make a real activation energy far lower, and a repulsive centre's field adds to it. Marcus's is (released − λ)²/4λ, for the mean relaxation energy λ, where the two are within twofold. A capture is inverted if it releases more than the final charge's relaxation energy. Light's energies are vertical ones, between the level and that band's edge. They're given where they lie in the gap and both charges keep the carrier on the defect, and don't show that it glows. A width is at half height, for a Gaussian. It takes one vibration along the line for all those in the cell, and so is narrower than they would give wherever soft and stiff ones both take part. A cross-section is for direct capture by many phonons alone, into one final structure, and is the coefficient over √(3kT/m), with the density-of-states mass. It leaves out capture through excited or hydrogen-like states, other vibrations, Auger capture and light, so a real one can be far larger. The carrier is taken to be in its band, though many oxides trap holes by themselves. A host's atom between the sites, with an empty site beside it, has sometimes just swung aside by about 1 Å, with its bonds whole. A small v is a vacancy.", "notes_with_values_in_HSE06_unless_they_name_another_method": ["In this host HSE06 traps a hole with no defect, about 0.18 eV from its band's edge. So a defect binds one only by as much as its level is deeper than that.", "Some of these results are doubtful; see the notes after them."], "band_gap_eV": {"HSE06": 5.29, "DD-r²SCAN": 6.01, "HISS": 6.14, "r²SCAN": 4.15}, "level_above_valence_band_eV": {"HSE06": 3.03, "DD-r²SCAN": 3.44, "HISS": 3.65, "r²SCAN": 2.28}, "distance_between_the_minima_u½Å": {"HSE06": 2.07, "DD-r²SCAN": 2.03, "HISS": 2.0, "r²SCAN": 2.07}, "longest_move_of_an_atom_Å": {"HSE06": 0.12, "DD-r²SCAN": 0.12, "HISS": 0.12, "r²SCAN": 0.14}, "part_of_each_relaxation_energy_from_ions_beyond_the_cell_eV": 0.27, "states": [{"charge": 2, "net_spin_μB": 2, "structure_in_HSE06": "One C lies 0.99 Å from a 3-fold site of O, with 1 O at 1.31 Å and 3 Zr at 2.37 to 2.45 Å. Of the host's other atoms, these have drawn apart: Zr–O from 2.16 to 2.93 Å.", "relaxation_energy_eV": {"HSE06": 1.07, "DD-r²SCAN": 1.1, "HISS": 1.16, "r²SCAN": 0.98}, "phonon_energy_meV": {"HSE06": 40, "DD-r²SCAN": 41, "HISS": 44, "r²SCAN": 38}, "Huang_Rhys_factor": {"HSE06": 23.0, "DD-r²SCAN": 23.0, "HISS": 24.0, "r²SCAN": 22.0}}, {"charge": 1, "net_spin_μB": 1, "structure_in_HSE06": "One C lies 0.99 Å from a 3-fold site of O, with 1 O at 1.40 Å and 4 Zr at 2.24 to 2.84 Å. Of the host's other atoms, these have drawn apart: Zr–O from 2.16 to 2.81 Å.", "relaxation_energy_eV": {"HSE06": 1.03, "DD-r²SCAN": 1.05, "HISS": 1.11, "r²SCAN": 0.95}, "phonon_energy_meV": {"HSE06": 39, "DD-r²SCAN": 40, "HISS": 42, "r²SCAN": 37}, "Huang_Rhys_factor": {"HSE06": 23.0, "DD-r²SCAN": 22.0, "HISS": 23.0, "r²SCAN": 21.0}}], "electron_capture": {"reaction": "C_O(+2) + e⁻ → C_O(+1)", "centre": "attractive", "energy_released_eV": {"HSE06": 2.26, "DD-r²SCAN": 2.57, "HISS": 2.49, "r²SCAN": 1.87}, "barrier_rests_on_an_extended_curve_in": "HSE06, DD-r²SCAN, HISS and r²SCAN", "Marcus's_barrier_eV": {"HSE06": 0.35, "DD-r²SCAN": 0.52, "HISS": 0.4, "r²SCAN": 0.21}, "emitted_light_eV": {"HSE06": 1.23, "DD-r²SCAN": 1.52, "HISS": 1.37, "r²SCAN": 0.92}, "its_width_at_0_K_eV": {"HSE06": 0.53, "DD-r²SCAN": 0.54, "HISS": 0.56, "r²SCAN": 0.51}, "absorbed_light_that_frees_the_carrier_eV": {"HSE06": 3.32, "DD-r²SCAN": 3.67, "HISS": 3.65, "r²SCAN": 2.86}, "doubts_on_the_cross_section": "An attractive centre often captures much faster through its hydrogen-like states.", "direct_multiphonon_cross_section_at_300_K_cm²": {"HSE06": 4.9e-18, "DD-r²SCAN": 1e-19, "HISS": 1.4e-18, "r²SCAN": 1.3e-16}, "its_range_among_the_hybrids_in_decades": 1.7, "in_HSE06": {"coupling_eV_per_u½Å": 0.0097, "coupling_taken_at": "C_O(+1)", "Sommerfeld_factor_at_300_K": 19.0, "coefficient_at_300_K_cm³_per_s": 3.3e-11, "cross_section_cm²": {"150 K": 2.6e-18, "450 K": 1.3e-17}, "its_activation_energy_near_300_K_eV": 0.05}}, "hole_capture": {"reaction": "C_O(+1) + h⁺ → C_O(+2)", "centre": "repulsive", "energy_released_eV": {"HSE06": 3.03, "DD-r²SCAN": 3.44, "HISS": 3.65, "r²SCAN": 2.28}, "Marcus's_barrier_eV": {"HSE06": 0.94, "DD-r²SCAN": 1.31, "HISS": 1.39, "r²SCAN": 0.45}, "emitted_light_eV": {"HSE06": 1.97, "DD-r²SCAN": 2.34, "HISS": 2.49, "r²SCAN": 1.3}, "its_width_at_0_K_eV": {"HSE06": 0.55, "DD-r²SCAN": 0.56, "HISS": 0.59, "r²SCAN": 0.52}, "absorbed_light_that_frees_the_carrier_eV": {"HSE06": 4.06, "DD-r²SCAN": 4.49, "HISS": 4.76, "r²SCAN": 3.23}, "direct_multiphonon_cross_section_at_300_K_cm²": {"HSE06": "under 1e-24", "DD-r²SCAN": "under 1e-24", "HISS": "under 1e-24", "r²SCAN": 6.3e-22}, "in_HSE06": {"coupling_eV_per_u½Å": 0.012, "coupling_taken_at": "C_O(+2)", "Sommerfeld_factor_at_300_K": 0.0033}}, "agreement_between_methods": {"the_level_lies": {"in the gap's upper half": "HSE06, DD-r²SCAN, HISS and r²SCAN"}, "the_lower_barrier_on_the_curves_is": {"the electron's": "HSE06, DD-r²SCAN, HISS and r²SCAN"}, "the_electron's_capture_is": {"inverted": "HSE06, DD-r²SCAN, HISS and r²SCAN"}, "the_hole's_capture_is": {"inverted": "HSE06, DD-r²SCAN, HISS and r²SCAN"}, "range_of_λ_among_the_hybrids_as_percent_of_its_mean": 8}, "atoms_in_HSE06": {"orbital_that_takes_the_carrier": "By Löwdin's projections at x = 0.5 and one k-point, which can make like atoms differ, it has 46% on C1 (mostly p), 10% on Zr1 (mostly d), 10% on O1 (mostly p), 10% on Zr2 (mostly d) and 7% on Zr3 (mostly d), and 1% on the half of the atoms that is furthest from the defect.", "bonds_and_near_distances_that_change_most_Å_from_+2_to_+1": ["Zr1–C1 2.372 → 2.236", "Zr4–O1 2.929 → 2.812", "Zr1–O6 2.148 → 2.251", "Zr2–C1 2.397 → 2.302", "O1–C1 1.311 → 1.400", "Zr3–O7 2.215 → 2.297"], "columns": "atom | place at x = 0, in Å from the defect's middle | move to x = 1, in Å | moments at x = 0 and 1, in μB | Bader charges likewise", "nearest_atoms": ["C1 | 0.00 0.00 0.00 | 0.07 0.01 0.02 | 0.95 0.50 | -0.01 -0.48", "O1 | -0.04 0.21 1.29 | -0.01 -0.04 0.12 | 0.29 0.12 | -1.31 -1.28", "Zr1 | 1.66 0.96 -1.40 | -0.09 -0.01 0.05 | 0.14 0.06 | 2.68 2.63", "Zr2 | 1.30 -1.52 1.32 | -0.04 0.04 -0.01 | 0.14 0.05 | 2.65 2.62", "Zr3 | -1.42 -1.78 -0.91 | 0.07 0.02 0.05 | 0.14 0.09 | 2.66 2.64", "O2 | -2.55 -0.17 0.33 | 0.01 -0.01 0.00 | 0.04 0.03 | -1.37 -1.37", "O3 | -0.51 -2.41 0.95 | -0.01 -0.07 0.03 | 0.03 0.00 | -1.34 -1.34", "O4 | 2.65 -0.22 0.26 | 0.04 0.01 0.03 | 0.04 0.04 | -1.39 -1.39", "Zr4 | 0.77 0.95 4.01 | 0.00 -0.02 -0.02 | 0.01 0.00 | 2.72 2.72"]}, "curves_in_HSE06": {"columns": "x | Q in u½Å | the cell's energy in eV above its own minimum, of C_O(+2) | of C_O(+1). Brackets mark a point that the curve leaves out, as one charge's electrons are changing their state there or before it, and a dash one that wasn't obtained.", "points": ["-1.81 | -3.75 | 2.585 | –", "-1.32 | -2.74 | 1.396 | –", "-0.86 | -1.79 | 0.599 | (2.408)", "-0.42 | -0.87 | 0.141 | 1.493", "0.00 | 0.00 | 0.000 | 0.757", "0.25 | 0.52 | 0.050 | 0.429", "0.50 | 1.04 | 0.201 | 0.192", "0.75 | 1.56 | 0.450 | 0.048", "1.00 | 2.07 | 0.797 | 0.000", "1.43 | 2.96 | 1.609 | 0.142", "1.87 | 3.88 | 2.748 | 0.603", "2.33 | 4.83 | 4.177 | 1.402", "2.80 | 5.82 | (5.707) | 2.600"]}, "host_crystal": {"primitive_cell_Å": ["5.1534 0.0000 -0.0098", "0.0000 5.2249 0.0000", "-0.8617 0.0000 5.2606"], "supercell_matrix": [[-1, -2, -1], [1, -2, 1], [-2, 1, 1]], "nearest_image_Å": 12.5, "means_over_directions_in_r²SCAN": {"optical_permittivity": 4.86, "static_permittivity": 20.1, "mean_longitudinal_optical_phonon_meV": 87}, "masses_of_one_band_and_valley_in_HSE06": {"electron": {"density_of_states": 3.1, "harmonic_mean": 1.4}, "hole": {"density_of_states": 3.3, "harmonic_mean": 2.6}}}, "notes_on_the_results": {"notes_with_values_in_HSE06_unless_they_name_another_method": ["C_O(+2) is never the lowest charge (a negative U), by at least 0.11 eV: +3 and -2 are equal at 2.99 eV from the valence band's edge, though their lowest states and its own aren't all on one kind of site.", "In the search for starts C_O(+2) had another spin within 0.1 eV, so its spin is undecided.", "This C_O(+1) lies 0.12 eV above the lowest that was found at that charge, and so is metastable. The level between the two charges' lowest states is at 2.92 eV from the valence band's edge.", "C_O(+1) is never the lowest charge (a negative U), by at least 0.04 eV: +3 and -2 are equal at 2.99 eV from the valence band's edge, though their lowest states and its own aren't all on one kind of site."]}, "run_times": ["HSE06 relaxation and search for lower electronic states in our DFT code, 4 runs (144 atoms): 25 to 33 s each on one H100.", "HSE06 in our DFT code: both charges' relaxations, the points of both curves, and the searches for lower electronic states (144 atoms): 238 s on one H100.", "HSE06 relaxation of the perfect supercell, and band edges in the primitive cell, in our DFT code (144 atoms): 16 s on one H200.", "HSE06 electron–phonon couplings with the band edges in our DFT code (144 atoms): 165 s on one H100.", "DD-r²SCAN in our DFT code: both charges' relaxations, the points of both curves, and the searches for lower electronic states (144 atoms): 289 s on one H100.", "DD-r²SCAN relaxation of the perfect supercell, and band edges in the primitive cell, in our DFT code (144 atoms): 24 s on one H200.", "HISS in our DFT code: both charges' relaxations, the points of both curves, and the searches for lower electronic states (144 atoms): 299 s on one H100.", "HISS relaxation of the perfect supercell, and band edges in the primitive cell, in our DFT code (144 atoms): 33 s on one H200.", "r²SCAN in our DFT code: both charges' relaxations, the points of both curves, and the searches for lower electronic states (144 atoms): 1,117 s on 32 vCPUs (AMD EPYC 9755).", "r²SCAN relaxation of the perfect supercell, and band edges in the primitive cell, in our DFT code (144 atoms): 12 s on 32 vCPUs (AMD EPYC)."]}